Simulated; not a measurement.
{"formula": "Ru2AlAs", "space_group": "P4/mmm", "property": "relaxed structure and formation energy", "method": {"name": "r²SCAN", "program": "dft", "known_error": "On compounds other than oxides and halides in our tests, it missed measured formation enthalpies by 0.06 eV per atom and volumes by 1.6% on average. Its competing phases and elements may have used any of our builds. Put on one zero, their energies agreed within 0.13 meV per atom in nine of ten, but about one magnetic run in fifty ended in another state."}, "notes": ["A learned potential took the relaxation's first steps, and DFT finished it. No distortion of lower symmetry was looked for, except any that an order of spins or orbitals brings, so the crystal may be unstable against one.", "The hull is built from a list of measured and predicted phases of these elements, in the same method. Most of those were relaxed by a learned potential and then loosely by DFT, which in a few left the potential's cell as it was.", "In our tests the cohesive energies of 22 transition metals missed by 0.4 eV per atom on average, and a compound carries its elements' errors in proportion.", "The states at the Fermi level are averaged over about 0.1 eV.", "The formation energy is relative to hcp Ru, fcc Al and black As (not its usual form).", "Our list of phases has no other structure of this formula, so none was compared."], "structure": {"cell": {"a": 4.223, "c": 3.023}, "sites": [["Ru", "2e", 0, 0.5, 0.5], ["Al", "1a", 0, 0, 0], ["As", "1c", 0.5, 0.5, 0]], "relaxed_in": "r²SCAN", "before_relaxation": {"source": "a calculated one from the Alexandria database", "space_group": "P4/mmm", "cell": {"a": 4.259, "c": 3.046}, "sites": [["Ru", "2e", 0, 0.5, 0.5], ["Al", "1a", 0, 0, 0], ["As", "1c", 0.5, 0.5, 0]]}}, "values": {"formation_energy_eV_per_atom": -0.405, "energy_above_hull_meV_per_atom": 123, "cohesive_energy_eV_per_atom": 5.17, "band_gap_eV": 0.0, "states_at_fermi_level_per_eV_per_atom": 0.24, "unenhanced_sommerfeld_coefficient_mJ_per_K2_per_mol_of_atoms": 0.57, "density_g_per_cm3": 9.37, "volume_Å3_per_atom": 13.48, "magnetic_order": "none", "dimensions_of_bonding": 3, "is_polar": false, "nearest_neighbours_Å": {"Ru–Al": 2.6, "Ru–As": 2.6}, "neighbours": {"Ru": "4 Al at 2.60 Å, 4 As at 2.60 Å and 6 Ru (4 at 2.99 and 2 at 3.02 Å)", "Al": "8 Ru at 2.60 Å, 4 As at 2.99 Å and 2 Al at 3.02 Å", "As": "8 Ru at 2.60 Å, 4 Al at 2.99 Å and 2 As at 3.02 Å"}, "lowest_mixture_of_other_formulas": [{"formula": "Ru6Al5As", "space_group": "Immm", "share_of_atoms": 0.6, "formation_energy_eV_per_atom": -0.655, "structure_is_from": "Alexandria"}, {"formula": "RuAs2", "space_group": "Pnnm", "share_of_atoms": 0.3, "formation_energy_eV_per_atom": -0.451, "structure_is_from": "the Materials Project"}, {"formula": "Ru", "share_of_atoms": 0.1}], "energy_above_that_mixture_meV_per_atom": 123}, "notes_on_the_results": {"notes": ["Through its 4 As, Ru shares edges with 8 Ru and 4 Al, and corners with 12 Ru (Ru–As–Ru 110 to 180°) and 8 Al. Through its 4 As, Al shares edges with 8 Ru and 4 Al, and corners with 16 Ru and 4 Al (Al–As–Al 180°).", "No lower state came from starting with parallel spins.", "Its electrons could fill whole bands, but these overlap the next by at least 1.57 eV."]}, "run_times": {"relaxation_and_ground_state": ["The learned potential PET-MAD, first guess at the structure, which DFT may not use (4 atoms): 13 s on 4 vCPUs (AMD EPYC).", "r²SCAN single point, 4 runs (4 atoms): from 4 s (160 k-points, spin-polarised) to 8 s (588 k-points, spin-polarised, light settings) on 4 vCPUs, summing to 24 s.", "r²SCAN relaxation (4 atoms, 686 k-points, 5 steps): 5 s on 4 vCPUs (AMD EPYC).", "r²SCAN relaxation (4 atoms, 3,630 k-points, 5 steps): 8 s on 16 vCPUs (AMD EPYC).", "r²SCAN single point with band energies (4 atoms, 784 k-points, bands at 354 k-points): 5 s on 4 vCPUs (AMD EPYC).", "Together these used 5.3 vCPU-minutes."]}}